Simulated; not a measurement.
{"formula": "C26H24CoN2O12", "space_group": "P-1", "property": "orbital make-up of the electronic states", "method": {"name": "r²SCAN+rVV10, with Löwdin's projections of the states", "program": "our DFT code", "known_error": "In our tests on 61 crystals, our DFT code and VASP agreed within 0.05 eV on a centre and 1 point on a share nine times in ten, but another choice of orbitals often changes a share by 10 to 60% of itself, and typically moves a centre by 0.1 eV, or by 0.3 for an early metal's d and 0.7 for a metal's p."}, "notes": ["Our DFT code projects the states on free atoms' orbitals, made orthogonal by Löwdin's method, and our own script averages over energy, so counts and shares are approximate.", "A shell's centre is the mean energy of the middle 80% of its filled states, over all its element's atoms, and its marks are the means around their 10% and 90% points. Its count includes its share of the bonds, so a formally empty shell has one too.", "Energies are from the valence-band top, and states are counted down to −12 eV. A shell may have gaps between its marks, so its centre is a mean and needn't be a level. Weight in a distant band can pull a mark far out, and the centre too.", "The shares of the highest filled and the lowest empty state are means over any states that are degenerate with them. Those within 0.3 eV can differ, since a flatter band nearby can outweigh that state.", "The rest of the states lies in shells that aren't named, such as most elements' outer s, or in no orbital, as between the atoms. Most metals' empty p shells aren't projected on, so their neighbours' counts and shares take in part of that weight.", "The remaining notes are on the crystal's structure and ground state.", "Without a U, the gap in r²SCAN+rVV10 of a compound with moments on an open d shell can be several times too narrow.", "r²SCAN+rVV10 can choose the wrong magnetic order, or give one to a crystal that really has none."], "caution": "Some of these results are doubtful; see the notes after them.", "values": {"filled_shells": {"N 2p": {"electrons_per_atom": 3.4, "centre_eV": -5.16, "lower_mark_eV": -9.1, "upper_mark_eV": -2.3}, "H 1s": {"electrons_per_atom": 0.5, "centre_eV": -7.26, "lower_mark_eV": -10.4, "upper_mark_eV": -4.4}, "Co 3d": {"electrons_per_atom": 7.2, "centre_eV": -1.72, "lower_mark_eV": -4.9, "upper_mark_eV": 0.0}, "C 2p": {"electrons_per_atom": 2.5, "centre_eV": -5.85, "lower_mark_eV": -10.0, "upper_mark_eV": -2.2}, "O 2p": {"electrons_per_atom": 4.8, "centre_eV": -5.04, "lower_mark_eV": -9.0, "upper_mark_eV": -2.3}}, "shares_within_0.3_eV_of_the_valence_band_top_percent": {"Co 3d": 92, "O 2p": 4, "C 2p": 3, "the rest": 1}, "shares_within_0.3_eV_of_the_conduction_band_bottom_percent": {"C 2p": 58, "Co 3d": 23, "N 2p": 8, "O 2p": 8, "the rest": 3}, "shares_of_the_highest_filled_state_percent": {"Co 3d": 89, "O 2p": 6, "C 2p": 4, "the rest": 1}, "shares_of_the_lowest_empty_state_percent": {"C 2p": 43, "Co 3d": 42, "O 2p": 6, "N 2p": 5, "the rest": 3}, "other_spins_edge_below_the_valence_band_top_eV": 0.34, "other_spins_edge_above_the_conduction_band_bottom_eV": 0.11, "top_and_bottom_have_opposite_spins": false}, "structure": {"cell": {"a": 6.699, "b": 8.358, "c": 11.18, "alpha": 86.4, "beta": 90.3, "gamma": 83.95}, "sites": [["N", "2i", 0.0943, 0.8009, 0.8995], ["H", "2i", 0.077, 0.5419, 0.1763], ["H", "2i", 0.1341, 0.3267, 0.036], ["H", "2i", 0.1993, 0.7792, 0.2162], ["H", "2i", 0.2025, 0.0362, 0.6198], ["H", "2i", 0.2457, 0.6114, 0.5004], ["H", "2i", 0.3045, 0.8594, 0.3592], ["H", "2i", 0.2917, 0.4088, 0.3502], ["H", "2i", 0.3329, 0.9071, 0.8242], ["H", "2i", 0.3071, 0.0493, 0.1381], ["H", "2i", 0.3462, 0.094, 0], ["H", "2i", 0.4052, 0.706, 0.6747], ["H", "2i", 0.4349, 0.7471, 0.2101], ["Co", "1a", 0, 0, 0], ["C", "2i", 0.0137, 0.3251, 0.1004], ["C", "2i", 0.0202, 0.5539, 0.8212], ["C", "2i", 0.1712, 0.5619, 0.736], ["C", "2i", 0.1892, 0.2133, 0.8087], ["C", "2i", 0.1935, 0.2756, 0.68], ["C", "2i", 0.2056, 0.4394, 0.6474], ["C", "2i", 0.2121, 0.1623, 0.5941], ["C", "2i", 0.2413, 0.485, 0.5277], ["C", "2i", 0.2431, 0.8069, 0.8203], ["C", "2i", 0.2507, 0.2089, 0.4752], ["C", "2i", 0.2649, 0.3713, 0.4426], ["C", "2i", 0.2846, 0.0871, 0.3844], ["C", "2i", 0.2841, 0.693, 0.7368], ["O", "2i", 0.037, 0.1457, 0.8438], ["O", "2i", 0.278, 0.9374, 0.4266], ["O", "2i", 0.2929, 0.0143, 0.0567], ["O", "2i", 0.3196, 0.737, 0.2632], ["O", "2i", 0.3197, 0.1259, 0.2793], ["O", "2i", 0.3419, 0.2251, 0.8715]], "relaxed_in": "r²SCAN+rVV10", "starting_structure": "a measured one from the Crystallography Open Database"}, "ground_state": {"method": "r²SCAN+rVV10", "program": "our DFT code", "energy_above_hull_meV_per_atom": 161, "magnetic_order": "ferromagnetic", "kind_of_order_is_decided_in_this_method": false}, "notes_on_the_results": {"notes": ["What a shell has below the lowest energy that is counted, as in the 2s bands of N, O and F, is left out, so its count can be short. That limit may run through a band here, so the marks and centres of H 1s may depend on it.", "The remaining notes are on the crystal's structure and ground state.", "Its volume ends 5% smaller than in the measured structure from which it began. The calculation leaves out thermal and zero-point expansion.", "The magnetic order is undecided, since the lowest states are too close to rank with confidence."]}, "run_times": {"this_property": ["Our DFT code, r²SCAN+rVV10 single point with density of states (65 atoms, 36 k-points, 315-point k-mesh for the density of states, spin-polarised): 19 min on 16 vCPUs (AMD EPYC)."]}}